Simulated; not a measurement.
{"formula": "Y5Pd2Ga", "space_group": "I4/mcm", "property": "orbital make-up of the electronic states", "method": {"name": "r²SCAN, with Löwdin's projections of the states", "program": "our DFT code", "known_error": "In our tests on 61 crystals, our DFT code and VASP agreed within 0.05 eV on a centre and 1 point on a share nine times in ten, but another choice of orbitals often changes a share by 10 to 60% of itself, and typically moves a centre by 0.1 eV, or by 0.3 for an early metal's d and 0.7 for a metal's p."}, "notes": ["Our DFT code projects the states on free atoms' orbitals, made orthogonal by Löwdin's method, and our own script averages over energy, so counts and shares are approximate.", "A shell's centre is the mean energy of the middle 80% of its filled states, over all its element's atoms, and its marks are the means around their 10% and 90% points. Its count includes its share of the bonds, so a formally empty shell has one too.", "Energies are from the Fermi level, and states are counted down to −12 eV, or −17 for Y 4d, Ga 4s and Ga 4p. A shell may have gaps between its marks, so its centre is a mean and needn't be a level. Weight in a distant band can pull a mark far out, and the centre too.", "Densities of states are of both spins, and are converged to about 5%, except beside narrow peaks and in dips. Those at the Fermi level are averaged over about 0.1 eV, so beside a steep edge they take in its tail.", "The rest of the states lies in shells that aren't named, such as most elements' outer s, or in no orbital, as between the atoms. Most metals' empty p shells aren't projected on, so their neighbours' counts and shares take in part of that weight.", "The d shell of Y is wide enough to take in part of the neighbours' states, so its weight in the filled states and at the Fermi level can be too high."], "caution": "The crystal's structure or ground state is in some doubt; see the notes after the results.", "structure": {"cell": {"a": 7.719, "c": 13.456}, "sites": [["Y", "4c", 0, 0, 0], ["Y", "16l", 0.1615, 0.6615, 0.1441], ["Pd", "8h", 0.3674, 0.8674, 0], ["Ga", "4a", 0, 0, 0.25]], "relaxed_in": "r²SCAN", "starting_structure": "a calculated one from the Alexandria database"}, "values": {"filled_shells": {"Y 4d": {"electrons_per_atom": 1.9, "centre_eV": -1.72, "lower_mark_eV": -4.2, "upper_mark_eV": -0.2}, "Pd 4d": {"electrons_per_atom": 9.3, "centre_eV": -3.64, "lower_mark_eV": -4.2, "upper_mark_eV": -2.8}, "Ga 4s": {"electrons_per_atom": 1.2, "centre_eV": -6.12, "lower_mark_eV": -6.6, "upper_mark_eV": -4.0}, "Ga 4p": {"electrons_per_atom": 2.7, "centre_eV": -1.5, "lower_mark_eV": -3.3, "upper_mark_eV": -0.4}}, "states_at_the_fermi_level_per_eV_per_atom": 0.96, "mean_states_per_eV_per_atom_in_ranges_from_the_fermi_level": {"−1.5 to 0 eV": 0.7, "−0.3 to 0 eV": 0.96, "0 to 0.3 eV": 0.93, "0 to 1.5 eV": 1.16}, "shares_at_the_fermi_level_percent": {"Y 4d": 74, "Ga 4p": 8, "Pd 4d": 4, "the rest": 13}, "states_at_the_fermi_level_per_eV_per_atom_of_its_element": {"Y 4d": 1.14, "Pd 4d": 0.14, "Ga 4s": 0.023, "Ga 4p": 0.65}}, "ground_state": {"method": "r²SCAN", "program": "our DFT code", "energy_above_hull_meV_per_atom": 29, "magnetic_order": "ferromagnetic", "kind_of_order_is_decided_in_this_method": false}, "notes_on_the_results": {"notes": ["Within 1.5 eV of the Fermi level the density of states, per eV and atom and averaged over about 0.1 eV, is highest (1.40) at +0.80 eV. Within 1.5 eV of the Fermi level it is lowest (0.51) at −1.45 eV.", "The remaining notes are on the crystal's structure and ground state.", "The magnetic order is undecided, since a rougher run with opposed spins, which are slight within the atomic spheres, ended near or below parallel spins and wasn't followed up. DFT often gives a metal weak moments that the real one lacks, so this one's may not be real."]}, "run_times": {"this_property": ["Our DFT code, r²SCAN single point with density of states (16 atoms, 6×6×6 k-mesh, 10×10×10 k-mesh for the density of states, spin-polarised): 93 s on 16 vCPUs (AMD EPYC)."]}}